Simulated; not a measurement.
{"formula": "Mn5Pd4Pt", "space_group": "Pmmm", "property": "electric field gradients and quadrupole couplings", "method": {"name": "r²SCAN", "program": "our DFT code", "known_error": "These runs use our DFT code's usual PAW data, as the ground state did."}, "notes": ["The gradients are for atoms at rest. Vzz is the tensor's principal value of largest size. A coupling is the size of eQVzz/h, for the isotope's tabulated quadrupole moment Q (Stone, IAEA, INDC(NDS)-0833, 2021). A site's number counts its element's sites in the structure's order.", "Spin–orbit coupling is left out, which can move the gradients at and beside Pt. In our tests it moved some heavy elements' by next to nothing, and Bi's in Bi₂Se₃ by over half.", "We haven't compared a gradient at Pt with measurement, so the known error doesn't cover it.", "The gradients are those of the magnetic state, whose order, uneven filling of the orbitals or slight distortion can give a site a gradient or an asymmetry that the structure's symmetry forbids. Where it makes a site's atoms differ, the largest is given. An NQR line leaves out the hyperfine field of that order, which would split it.", "The remaining notes are on the crystal's structure and ground state.", "r²SCAN can give a metal moments that are too large, or that the real one lacks, and can choose the wrong order.", "r²SCAN's large moments on Mn made several metals' volumes over 5% too large in our tests."], "values": {"sites": {"Mn1": {"Vzz_1e21_V_per_m2": -1.39, "asymmetry": 0.02, "isotope": "55Mn", "quadrupole_coupling_size_MHz": 11.1, "highest_NQR_line_MHz": 3.34}, "Mn2": {"Vzz_1e21_V_per_m2": -1.43, "asymmetry": 0.02, "isotope": "55Mn", "quadrupole_coupling_size_MHz": 11.4, "highest_NQR_line_MHz": 3.43}, "Mn3": {"Vzz_1e21_V_per_m2": -1.55, "asymmetry": 0.03, "isotope": "55Mn", "quadrupole_coupling_size_MHz": 12.4, "highest_NQR_line_MHz": 3.7}, "Pd1": {"Vzz_1e21_V_per_m2": 4.87, "asymmetry": 0.05, "isotope": "105Pd", "quadrupole_coupling_size_MHz": 77.7, "highest_NQR_line_MHz": 23.3}, "Pd2": {"Vzz_1e21_V_per_m2": 5.02, "asymmetry": 0.07, "isotope": "105Pd", "quadrupole_coupling_size_MHz": 80.0, "highest_NQR_line_MHz": 24.0}, "Pt": {"Vzz_1e21_V_per_m2": 11.5, "asymmetry": 0.35, "Vzz_axis": "along b"}}}, "structure": {"cell": {"a": 2.842, "b": 3.633, "c": 14.227}, "sites": [["Mn", "1a", 0, 0, 0], ["Mn", "2q", 0, 0, 0.2], ["Mn", "2q", 0, 0, 0.4006], ["Pd", "2t", 0.5, 0.5, 0.1], ["Pd", "2t", 0.5, 0.5, 0.2995], ["Pt", "1h", 0.5, 0.5, 0.5]], "relaxed_in": "r²SCAN", "starting_structure": "a calculated one from the Alexandria database"}, "ground_state": {"method": "r²SCAN", "program": "our DFT code", "energy_above_hull_meV_per_atom": 0, "magnetic_order": "antiferromagnetic"}, "notes_on_the_results": {"notes": ["By Löwdin's projections in our DFT code, Pt's d orbitals hold 9.15 electrons, and dxy + dx²−y² − (dxz + dyz)/2 − dz² is −0.04, with z along the axis of Vzz. These counts move charge from anions to cations, so they compare only between sites with like neighbours, and to about 0.03 electron. A positive imbalance makes Vzz more positive, but uneven p orbitals, which aren't counted, often outweigh it.", "The gradient at Pd1, Pd2 and Pt is what is left of large parts that cancel. In our repeats of gradients over 0.3 × 10²¹ V/m² that passed our other checks, our DFT code's and VASP's sizes differed by over a quarter at 3 of 36 sites of Pd.", "At Mn1, Mn2, Mn3, Pd1 and Pd2, a coarser mesh of k-points may change the gradient by up to a quarter, or by 0.04 × 10²¹ V/m² where it is small.", "The remaining notes are on the crystal's structure and ground state.", "The crystal's relaxation began in space group P4/mmm with 10 atoms in the primitive cell, and didn't keep that symmetry."]}, "run_times": {"this_property": ["Our DFT code, r²SCAN single point with electric field gradients (20 atoms, 720 k-points, spin-polarised): 4.5 min on 16 vCPUs (Intel Xeon).", "Our DFT code, r²SCAN single point with electric field gradients on a coarser k-mesh as a check (20 atoms, 308 k-points, spin-polarised): 78 s on 16 vCPUs (Intel Xeon).", "Our DFT code, r²SCAN single point (20 atoms, 288 k-points, spin-polarised): 2.2 min on 16 vCPUs (Intel Xeon).", "Together these used 2.1 vCPU-hours."]}}